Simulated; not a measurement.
{"formula": "ScAg2Sn", "space_group": "Pmmn", "property": "orbital make-up of the electronic states", "method": {"name": "r²SCAN, with Löwdin's projections of the states", "program": "our DFT code", "known_error": "In our tests on 61 crystals, our DFT code and VASP agreed within 0.05 eV on a centre and 1 point on a share nine times in ten, but another choice of orbitals often changes a share by 10 to 60% of itself, and typically moves a centre by 0.1 eV, or by 0.3 for an early metal's d and 0.7 for a metal's p."}, "notes": ["Our DFT code projects the states on free atoms' orbitals, made orthogonal by Löwdin's method, and our own script averages over energy, so counts and shares are approximate.", "A shell's centre is the mean energy of the middle 80% of its filled states, over all its element's atoms, and its marks are the means around their 10% and 90% points. Its count includes its share of the bonds, so a formally empty shell has one too.", "Energies are from the Fermi level, and states are counted down to −12 eV, or −17 for Sc 3d, Sn 5s and Sn 5p. A shell may have gaps between its marks, so its centre is a mean and needn't be a level. Weight in a distant band can pull a mark far out, and the centre too.", "Densities of states are of both spins, and are converged to about 5%, except beside narrow peaks and in dips. Those at the Fermi level are averaged over about 0.1 eV, so beside a steep edge they take in its tail.", "The rest of the states lies in shells that aren't named, such as most elements' outer s, or in no orbital, as between the atoms. Most metals' empty p shells aren't projected on, so their neighbours' counts and shares take in part of that weight.", "The d shell of Sc is wide enough to take in part of the neighbours' states, so its weight in the filled states and at the Fermi level can be too high.", "These states are calculated without spin–orbit coupling, which would split Sn 5p."], "values": {"filled_shells": {"Sc 3d": {"electrons_per_atom": 1.9, "centre_eV": -1.85, "lower_mark_eV": -5.8, "upper_mark_eV": -0.2}, "Ag 4d": {"electrons_per_atom": 9.8, "centre_eV": -5.21, "lower_mark_eV": -6.0, "upper_mark_eV": -4.1}, "Sn 5s": {"electrons_per_atom": 1.5, "centre_eV": -7.92, "lower_mark_eV": -9.2, "upper_mark_eV": -3.1}, "Sn 5p": {"electrons_per_atom": 3.4, "centre_eV": -2.93, "lower_mark_eV": -6.0, "upper_mark_eV": -0.8}}, "states_at_the_fermi_level_per_eV_per_atom": 0.39, "mean_states_per_eV_per_atom_in_ranges_from_the_fermi_level": {"−1.5 to 0 eV": 0.43, "−0.3 to 0 eV": 0.45, "0 to 0.3 eV": 0.4, "0 to 1.5 eV": 0.59}, "shares_at_the_fermi_level_percent": {"Sc 3d": 59, "Sn 5p": 13, "Ag 4d": 5, "Sn 5s": 1, "the rest": 22}, "states_at_the_fermi_level_per_eV_per_atom_of_its_element": {"Sc 3d": 0.91, "Ag 4d": 0.039, "Sn 5s": 0.016, "Sn 5p": 0.21}}, "structure": {"origin_choice": 2, "cell": {"a": 4.678, "b": 5.942, "c": 5.798}, "sites": [["Sc", "2a", 0.25, 0.25, 0.1151], ["Ag", "4e", 0.25, 0.5101, 0.653], ["Sn", "2b", 0.25, 0.75, 0.2136]], "relaxed_in": "r²SCAN", "starting_structure": "a calculated one from the Alexandria database"}, "ground_state": {"method": "r²SCAN", "program": "our DFT code", "energy_above_hull_meV_per_atom": 84, "magnetic_order": "none"}, "notes_on_the_results": {"notes": ["Within 1.5 eV of the Fermi level the density of states, per eV and atom and averaged over about 0.1 eV, is highest (1.07) at the upper end of that range. Within 1.5 eV of the Fermi level it is lowest (0.34) at −0.60 eV."]}, "run_times": {"this_property": ["Our DFT code, r²SCAN single point with density of states (8 atoms, 288 k-points, 1,848-point k-mesh for the density of states): 22 s on 16 vCPUs (AMD EPYC)."]}}